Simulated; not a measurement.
{"formula": "Mo5SiB2", "space_group": "I4/mcm", "property": "surface energy and work function", "of": {"face": "(1 1 0)", "terminations": ["half a plane of Mo, with Mo2Si2 at 0.72 Å beneath it as cut", "half a plane of Mo, with B at 0.39 Å beneath it as cut"]}, "method": {"name": "r²SCAN on a slab", "program": "dft", "known_error": "In our r²SCAN tests, work functions were 0.2 eV too low on average and up to 0.7 (37 faces of 16 crystals), and five elements' mean surface energies within 21% of measurement; compounds' are untested."}, "notes": ["The surface stress is rough: in our test on one face of a metal, it went from 0.8 to 1.9 N/m with the mesh and the thickness.", "The cut leaves half of one plane on each side, and a face that ends in a whole plane can have very different values.", "The cut breaks 38.1 Mo–Mo (2.73 to 3.18 Å), 19.0 Mo–B (2.32 to 2.40 Å) and 12.7 Mo–Si (2.56 Å) bonds per nm², for the two new faces together.", "The slab's two sides differ, so its energy and stress are their means, and any pair of numbers is in the order of the terminations.", "The slab is bare and stoichiometric. A learned potential (PET-OMat) chose its cut and starting positions, from which r²SCAN relaxed it, with its middle held. A reconstruction may have been missed, and no other thickness was tried."], "values": {"mean_surface_energy_J_per_m2": 3.1, "work_function_eV": [4.31, 4.28], "mean_tensile_surface_stress_averaged_over_directions_N_per_m": 3.2, "outer_atoms_move_out_from_slab_middle_A": [{"Mo": -0.37}, {"Mo": -0.4}]}, "structure": {"cell": {"a": 6.021, "c": 11.098}, "sites": [["Mo", "4c", 0, 0, 0], ["Mo", "16l", 0.1653, 0.6653, 0.1389], ["Si", "4a", 0, 0, 0.25], ["B", "8h", 0.3804, 0.8804, 0]], "relaxed_in": "r²SCAN", "starting_structure": "a measured one from the Crystallography Open Database", "slab": {"atoms": 96, "thickness_A": 12.8, "surface_cell": {"a": 6.99, "b": 13.93, "gamma": 104.0}}}, "ground_state": {"method": "r²SCAN", "program": "dft", "energy_above_hull_meV_per_atom": 3, "magnetic_order": "none"}, "notes_on_the_results": {"notes": ["Another cut of this face gives 3.05 J/m², as the mean of its two sides."]}, "run_times": {"this_property": ["The learned potential PET-OMat, first guess at the structure, which DFT may not use (16 atoms): 9 s on 4 vCPUs (AMD EPYC).", "The learned potential PET-OMat, screening and relaxations of candidate slabs, 3 runs (at most 112 atoms): from 71 s (1 face) to 2.9 min (13 faces) on 16 vCPUs (AMD EPYC), summing to 5.5 min.", "r²SCAN relaxation in a fixed cell (32 atoms, 36 k-points, cell with vacuum, 5 steps): 72 s on 4 vCPUs (Intel Xeon 6975P-C).", "r²SCAN relaxation in a fixed cell, 6 runs (cell with vacuum): from 26 s (64 atoms, 25 k-points, 6 steps) to 3.6 min (96 atoms, 18 k-points, 7 steps) on 16 vCPUs (AMD EPYC), summing to 9.1 min.", "r²SCAN single point, 2 runs: 38 s (32 atoms, 81 k-points, cell with vacuum) and 53 s (16 atoms, 972 k-points) on 4 vCPUs (Intel Xeon 6975P-C).", "r²SCAN single point, 10 runs: from 19 s (16 atoms, 1,024 k-points) to 3.7 min (96 atoms, 32 k-points, cell with vacuum) on 16 vCPUs, summing to 14 min.", "r²SCAN single point (32 atoms, 588 k-points): 5 s on one H100 GPU.", "Together these used 7.9 vCPU-hours and 5 s of an H100.", "These runs were for 7 cuts of its faces together."]}}